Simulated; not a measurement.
{"formula": "YSc2Se", "space_group": "Cmcm", "property": "magnetic ground state among collinear orders", "method": {"name": "r²SCAN", "program": "dft", "known_error": "On metals with no moment on V to Ni or in an f shell in our tests, it told rightly whether a magnet has a net moment or is an antiferromagnet in 4 of 7, gave moments to 7 of 18 that have no magnetic order, and made weak magnets' moments several times too large. Its competing phases and elements may have used any of our builds. Put on one zero, their energies agreed within 0.13 meV per atom in nine of ten, but about one magnetic run in fifty ended in another state."}, "notes": ["The moments are spins alone, and a site's is that within a sphere whose radius is about 0.4 of its atom's shortest bond.", "The polarisation is averaged over about 0.1 eV."], "caution": "Some of these results are doubtful; see the notes after them.", "structure": {"cell": {"a": 3.783, "b": 11.133, "c": 8.796}, "sites": [["Y", "4c", 0, 0.0587, 0.25], ["Sc", "8f", 0, 0.3579, 0.045], ["Se", "4c", 0, 0.7669, 0.25]], "relaxed_in": "r²SCAN", "starting_structure": "a calculated one from the Alexandria database"}, "values": {"magnetic_order": "ferromagnetic", "kind_of_order_is_decided_in_this_method": false, "net_moment_μB_per_formula_unit": 0.86, "magnetisation_T": 0.11, "site_moments_μB": {"Y": 0.11, "Sc": 0.17}, "spin_polarisation_at_fermi_level_percent": 36, "list_of_orders": [{"order": "parallel spins", "energy_meV_per_magnetic_atom": 0}, {"order": "no moments", "energy_meV_per_magnetic_atom": 6.7}]}, "ground_state": {"method": "r²SCAN", "program": "dft", "energy_above_hull_meV_per_atom": 102}, "notes_on_the_results": {"notes": ["By their coarse meshes of k-points, the list's energies can be several meV off.", "The magnetic order is undecided, since a rougher run with opposed spins, which are slight within the atomic spheres, ended near or below parallel spins and wasn't followed up. The values are for the lowest of the other states. The pairs that Se bridges at over 140° are Y–Se–Y at 5.88 Å (141°). DFT often gives a metal weak moments that the real one lacks, so this one's may not be real.", "No state is clearly lower than this one, of those found from 15 collinear starts. The list's distances and energies, per Y or Sc atom, are from rougher runs with fewer k-points, on the structure relaxed from parallel spins. With the two compared states relaxed and with the full k-points, the best other state lies 6.7 meV per Y or Sc atom higher. One rougher run, whose opposed spins are slight within the atomic spheres, ended 0.8 meV per Y or Sc atom above parallel spins, and isn't counted among the other states. So parallel spins may lead by less or not at all."]}}